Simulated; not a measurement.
{"formula": "LuRuO4", "space_group": "P2_1/c", "property": "refractive index and optical absorption", "method": {"name": "r²SCAN by independent particles, moved to HSE06's gap, without excitons, local fields, phonons or spin–orbit coupling", "program": "dft", "known_error": "We have no test on magnets, and in our tests on 54 other crystals with direct gaps over 1.2 eV, it missed the refractive index measured below the gap by 3% on average."}, "notes": ["r²SCAN puts lutetium's filled 4f level too high, so it may form the valence top here or mix into it, where a real crystal's doesn't.", "The onsets share the error of HSE06's gap. In our one test on a magnet of a 4d or 5d metal HSE06's gap was about 2 eV wider than the measured one, and in 44 magnetic insulators of 3d metals it missed by 0.7 eV on average.", "The remaining notes are on the crystal's structure and ground state.", "r²SCAN can choose the wrong magnetic order, or give one to a crystal that really has none."], "caution": "Some of these results are doubtful; see the notes after them.", "structure": {"cell": {"a": 7.408, "b": 5.214, "c": 7.298, "beta": 98.72}, "sites": [["Lu", "4e", 0.1527, 0.2176, 0.3892], ["Ru", "4e", 0.337, 0.729, 0.1959], ["O", "4e", 0.1078, 0.5205, 0.176], ["O", "4e", 0.1874, 0.0128, 0.1174], ["O", "4e", 0.3296, 0.6255, 0.9416], ["O", "4e", 0.4341, 0.1025, 0.8055]], "relaxed_in": "r²SCAN", "starting_structure": "a guess, made by putting other elements into another crystal's structure, and relaxing or resizing it with learned potentials"}, "values": {"refractive_index_at_long_wavelengths": 2.8, "electronic_permittivity": 7.87, "refractive_index_at_589_nm": 3.55, "refractive_index_at_589_nm_by_polarisation": {"at 12° from a": 3.28, "along b": 3.66, "at 20° from c": 3.69}, "birefringence_at_long_wavelengths": 0.208, "birefringence_at_589_nm": 0.406, "abbe_number": null, "onset_of_direct_absorption_at_1_per_μm_eV": 1.95, "onset_above_band_gap_eV": 0.05, "onset_of_direct_absorption_at_10_per_μm_eV": 2.29, "direct_absorption_at_589_nm_per_μm": 2.9, "efficiency_of_an_ideal_solar_cell_0.5_μm_thick_by_direct_absorption_percent": 23.3}, "ground_state": {"method": "r²SCAN", "program": "dft", "energy_above_hull_meV_per_atom": 0, "magnetic_order": "antiferromagnetic"}, "notes_on_the_results": {"notes": ["Every transition is moved up by 1.10 eV, which makes the least direct gap 1.90 eV, as in HSE06. That is also its band gap.", "The transition across r²SCAN's least direct gap is weak: its Kane energy 2|p|²/m is 0.01 eV, as a mean over polarisations. The first transition at that point whose mean Kane energy is 1 eV or more lies 1.84 eV higher.", "Some polarisation reaches 1 per μm at 1.94 eV, and at 2.19 eV all of them do, a spread of 0.25 eV. The first polarisation lies at 32° from c and the last at 13° from a, 80° apart.", "Up to 9 eV, the mean ε₂, smoothed, has peaks of 9.1 at 2.7 eV, 7.4 at 3.9 eV and 5.4 at 6.2 eV.", "Light of 589 nm lies above the direct gap, so the index there is the real part of a complex one, which we haven't tested and which can change fast with the wavelength. The mean index rises by 0.1463 from 656 to 486 nm, for an Abbe number of 17.5, which doesn't count, since the crystal absorbs at or near those wavelengths.", "Sunlight (AM1.5G) offers 17.0 mA/cm² above the band gap of 1.90 eV, of which a film 500 nm thick on a mirror, with no reflection at its front, absorbs 15.8. With only the radiative loss of a perfect absorber with that gap, a film's efficiency would be 23.3%. That is as uncertain as the absorption near the edge.", "The shift exceeds the gap that it corrects, so the strength of the absorption near the edge is uncertain. Where that absorption is strong, the index is uncertain too, even at long wavelengths. In a magnet one shift for all transitions is crude, and those within an ion's own shell, which colour many such crystals, are missing.", "The remaining notes are on the crystal's structure and ground state.", "Without a U, the gap in r²SCAN of a compound with moments on an open d shell can be several times too narrow.", "The ground state leaves out spin–orbit coupling, which is strong on Ru, and can change or remove the moments, and with them the order and any gap."]}, "run_times": {"this_property": ["HSE06 single point with band energies (48 atoms, 12 k-points, bands at 3 k-points, spin-polarised): 1.7 min on 32 vCPUs (AMD EPYC).", "r²SCAN single point with independent-particle optics, 2 runs (48 atoms, 80 k-points, spin-polarised): 1.8 min (1 k-point for the optics, 139 empty bands) and 80 min (207 empty bands) on 16 vCPUs (AMD EPYC).", "Together these used 23 vCPU-hours."]}}